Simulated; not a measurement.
{"formula": "Nb2CuC", "space_group": "P6_3/mmc", "property": "optical response and colour of a metal", "method": {"name": "r²SCAN", "program": "dft", "known_error": "In our tests on 21 metals, its reflectance near 633 nm missed the measured one by 4 percentage points in the median, but by 19 to 28 in copper, TiN and AuAl₂, and in an earlier test by 38 in VN."}, "notes": ["The spectrum is that of independent particles, without local fields or spin–orbit coupling. The free electrons' damping isn't calculated, but taken as 0.1 eV. The transitions between bands are smeared by 0.1 eV, and their lifetimes, which would smooth peaks and dips, are left out.", "A reflectance is a flat surface's at normal incidence, and the colour is that of its mirror reflection in daylight. They and ε are means over polarisations. The film is free-standing and has that mean ε, and the sunlight is AM1.5G. The sphere is far smaller than the wavelength, and a value for a range is a mean over photon energy. The dip is the lowest clear local minimum from 390 to 750 nm, and its place is only rough.", "r²SCAN puts the filled d bands of Cu too high, so any transitions from them begin too low, in a true metal by some tenths of an eV.", "The lowest plasmon is taken as the first energy at which ε₁ rises through zero with an ε₂ under 2, or under 5 if that zero is sharp. The strongest peak of energy loss can lie far higher. Over 8 eV ε₁ often grazes zero, so the plasmon can be many eV wide, and another zero could have counted. Its energy hasn't been tested against measurement."], "values": {"unscreened_plasma_energy_of_free_electrons_eV": 4.26, "least_unscreened_plasma_energy_over_polarisations_eV": 3.88, "polarisation_of_plasmon_and_onset": "along c", "lowest_plasmon_eV": 17.98, "interband_onset_eV": null, "reflectance_percent": {"450 nm": 46, "550 nm": 48, "633 nm": 50, "650 nm": 51}, "permittivity_at_633_nm": {"ε1": 2.6, "ε2": 19}, "dip_in_reflectance": {"wavelength_nm": 510, "reflectance_percent": 44}, "interband_ε2": {"0.5 eV": 47, "0.75 eV": 41, "1 eV": 33, "1.25 eV": 24, "1.5 eV": 24, "2 eV": 19, "3 eV": 19, "5 eV": 8.9}, "colour_CIELAB": {"L*": 75, "a*": 4, "b*": 2, "C*": 4}, "sunlight_absorbed_by_an_opaque_piece_percent": 45, "daylight_through_a_10_nm_film_percent": 26, "width_of_hyperbolic_range_eV": 0.0, "absorption_of_a_small_sphere_in_water_um2_per_um3": {"400 to 700 nm": 12, "700 to 1350 nm": 5.6}, "mean_interband_ε2_from_800_to_2500_nm": 33}, "structure": {"cell": {"a": 3.132, "c": 13.15}, "sites": [["Nb", "4f", "1/3", "2/3", 0.5923], ["Cu", "2c", "1/3", "2/3", 0.25], ["C", "2a", 0, 0, 0]], "relaxed_in": "r²SCAN", "starting_structure": "a calculated one from the Open Quantum Materials Database"}, "ground_state": {"method": "r²SCAN", "program": "dft", "energy_above_hull_meV_per_atom": 200, "magnetic_order": "none"}, "notes_on_the_results": {"notes": ["The free electrons' plasma energy is 4.26 eV (3.9 across c and 4.9 along c). The plasmon is given for light polarised along c, where the crystal conducts best. That polarisation's ε₁ first rises through zero at 1.55 eV, but with an ε₂ of 17 that is too damped to count as a plasmon. The lowest zero that is sharp, or has little loss, is the plasmon at 17.98 eV.", "Up to 8 eV, the mean ε₂ of the transitions between bands has a local peak of 21 at 3.2 eV. For light polarised along c, the ε₂ of the transitions between bands is already over 1 at 0.3 eV, the lowest energy that is looked at, so no onset is given. A clear window, in which it stays under 1 just above the plasmon, is looked for only where the plasmon lies under 5 eV.", "At 633 nm, depending on the polarisation, it reflects 54% across c and 44% along c, a contrast of 9 points by the unrounded values.", "The absorption of a small sphere of it in water has no strong, clear peak between 0.5 and 5 eV, but rises to 52 μm² per μm³ by 5 eV. The sphere's plasmon needs ε₁ near −3.5 and a small ε₂.", "From 3.78 eV to 5.66 eV, ε₁ is negative for one polarisation and positive for another, and that is the widest of several such stretches. But to count as hyperbolic it has to be larger in size than ε₂ in both, and no such range is 0.05 eV wide. Within that stretch it comes nearest at 4.75 eV, where ε is −2.3 + 9.7i across c and 2.0 + 8.1i along c."]}, "run_times": {"this_property": ["r²SCAN single point with independent-particle optics (8 atoms, 784 k-points, 56 empty bands): 8.0 min on 4 vCPUs (AMD EPYC)."]}}